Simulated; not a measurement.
{"formula": "LaMg2CrH8", "space_group": "P-3m1", "property": "refractive index and optical absorption", "method": {"name": "r²SCAN by independent particles, moved to HSE06's gap, without excitons, local fields, phonons or spin–orbit coupling", "program": "dft", "known_error": "We have no test on magnets, and in our tests on 54 other crystals with direct gaps over 1.2 eV, it missed the refractive index measured below the gap by 3% on average."}, "notes": ["HSE06 can open a false gap in a magnetic chalcogenide, pnictide or intermetallic compound of V, Cr, Fe, Co or Ni that is really a metal, or make a real gap far too wide: in one of our tests three times the measured one.", "The onsets share the error of HSE06's gap. In our tests on 44 magnetic insulators of 3d metals, HSE06 missed the measured gap, mostly an edge of absorption, by 0.7 eV on average, and was usually too wide.", "The remaining notes are on the crystal's structure and ground state.", "r²SCAN can choose the wrong magnetic order, or give one to a crystal that really has none.", "r²SCAN puts the magnetic metals Cr, Fe and Co too low in energy beside many of their compounds, so this crystal's energy above the hull may be too high."], "caution": "Some of these results are doubtful; see the notes after them.", "values": {"refractive_index_at_long_wavelengths": 2.47, "electronic_permittivity": 6.12, "refractive_index_at_589_nm": 2.85, "refractive_index_at_589_nm_by_polarisation": {"across c": 2.84, "along c": 2.98}, "birefringence_at_long_wavelengths": 0.271, "birefringence_at_589_nm": 0.141, "abbe_number": null, "onset_of_direct_absorption_at_1_per_μm_eV": 1.97, "onset_above_band_gap_eV": 0.83, "onset_of_direct_absorption_at_10_per_μm_eV": 2.03, "direct_absorption_at_589_nm_per_μm": 14, "efficiency_of_an_ideal_solar_cell_0.5_μm_thick_by_direct_absorption_percent": 11.3}, "structure": {"cell": {"a": 4.65, "c": 6.109}, "sites": [["La", "1a", 0, 0, 0], ["Mg", "2d", "1/3", "2/3", 0.3855], ["Cr", "1b", 0, 0, 0.5], ["H", "2d", "1/3", "2/3", 0.0597], ["H", "6i", 0.1705, 0.8295, 0.6564]], "relaxed_in": "r²SCAN", "starting_structure": "a calculated one from the Alexandria database"}, "ground_state": {"method": "r²SCAN", "program": "dft", "energy_above_hull_meV_per_atom": 25, "magnetic_order": "antiferromagnetic"}, "notes_on_the_results": {"notes": ["Every transition is moved up by 1.20 eV, which makes the least direct gap 1.97 eV, as in HSE06. The band gap in HSE06 is 1.15 eV, and without phonons nothing is absorbed between the two.", "The transition across r²SCAN's least direct gap is forbidden or nearly so: its Kane energy 2|p|²/m is under 0.01 eV. No transition at that point up to 3.0 eV higher has a mean Kane energy of 1 eV. But absorption is strong just above that gap, so the transition across the least direct gap doesn't describe the edge.", "Some polarisation reaches 1 per μm at 1.97 eV, and at 2.68 eV all of them do, a spread of 0.70 eV. By axis, it is first reached at 1.97 eV across c and 2.68 eV along c.", "Up to 9 eV, the mean ε₂, smoothed by 0.1 eV, has peaks of 2.8 at 2.1 eV, 7.0 at 3.6 eV, 4.4 at 5.1 eV and 7.5 at 8.0 eV.", "Light of 589 nm lies above the direct gap, so the index there is the real part of a complex one, which we haven't tested and which can change fast with the wavelength. The mean index doesn't rise from 656 nm to 486, where it is 2.87 and 2.57, so it has no Abbe number.", "Sunlight (AM1.5G) offers 42.5 mA/cm² above the band gap of 1.15 eV, of which a film 500 nm thick on a mirror, with no reflection at its front, absorbs 14.9 by direct transitions. With only the radiative loss of a perfect absorber with that gap, a film's efficiency would be 11.3%. With so indirect a gap a real film also absorbs with a phonon's help, as silicon does, and could be far more efficient. That is as uncertain as the absorption near the edge.", "The shift exceeds the gap that it corrects, so the strength of the absorption near the edge is uncertain. Where that absorption is strong, the index is uncertain too, even at long wavelengths. In a magnet one shift for all transitions is crude, and those within an ion's own shell, which colour many such crystals, are missing. r²SCAN misplaces the f levels of La, so the transitions from or to them are unreliable.", "The remaining notes are on the crystal's structure and ground state.", "Calculated moments can open a gap as narrow as this crystal's in one that is really a metal, as r²SCAN's do in TaSe₂, though a real gap may also be wider."]}, "run_times": {"this_property": ["HSE06 single point with band energies (24 atoms, 36 k-points, bands at 3 k-points, spin-polarised): 45 s on 16 vCPUs (Intel Xeon).", "r²SCAN single point with independent-particle optics (24 atoms, 432 k-points, 144 bands, k·p interpolation between the k-points, spin-polarised): 65 s on 16 vCPUs (Intel Xeon).", "r²SCAN single point with independent-particle optics (24 atoms, 432 k-points, 1 k-point for the optics, 64 empty bands, spin-polarised): 24 s on 16 vCPUs (Intel Xeon).", "Together these used 36 vCPU-minutes."]}}